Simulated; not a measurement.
{"material": "amorphous Hf₆₁Ta₃₃Nb₆ oxide", "family": "amorphous high-κ oxides", "design": {"base": "Hf", "second": "Nb", "second_percent": 6, "third": "Ta", "third_percent": 33, "fourth": null, "fourth_percent": 0, "nitrogen": 0}, "nominal_atomic_percent": {"Hf": 19.09, "Nb": 1.88, "O": 68.7, "Ta": 10.33}, "method": "One cell of this glass, which learned potentials quenched from the melt and DFT then relaxed. One cell's values scatter about the glass's. Springs kept the hot anions from pairing. So fast a quench leaves more disorder than a real glass has, and the composition may really crystallise or unmix. VASP then calculated the cells in r²SCAN+rVV10 at one k-point, without spin. A cell counts as relaxed if no force is over 0.15 eV/Å. A learned potential proposes how the ions follow a strain or a field, and directions in which it slides are pinned. That can leave one cell's modulus a fifth too high. The moduli are Voigt's averages, an upper bound. Neighbours are counted within 1.32 times the cation's usual distance to its three nearest anions, and their means are over the cations. The mean bond length averages each kind of bond's median. The formation energy is from the elements' crystals and molecules, whose runs had their own cutoff and k-meshes, with no correction. The electrons' responses are plain r²SCAN's. The spectrum is of independent electrons on a finer mesh, with the empty bands raised by HSE06's shift. Tauc's line is fitted where α is 30,000 to 200,000 per cm, and no gap is given where it ends well below the cells' lowest transitions. The index is at 633 nm, from ε∞ in a finite field, with that spectrum's dispersion.", "check_against_measurements": {"summary": "Against measurements on dense films and bulk glasses of oxides and oxynitrides, this method's mean error, and its root-mean-square error in a change, were: density 1% low and 5% (45 cases); Young's modulus 18% low and 21% (29 cases); index 1% high and 3% (34 cases); dielectric constant κ 3% low and 37% (76 cases); Tauc gap 13% low and 23% (31 cases, and 1 with no value). Over amorphous materials of all sorts, they were 1% high and 2% for 50 bond lengths, and 1% high and 13% for 53 coordination numbers. No formation energy or thermal conductivity was compared.", "properties": {"density": {"bar": "met", "least_change_taken_as_resolved": "12%"}, "Young's modulus": {"bar": "missed, with an error in a change of 21% (23% among films), against a bar of 11% and 64% for predicting no change", "least_change_taken_as_resolved": "26%"}, "refractive index": {"bar": "missed, with an error in a change of 4.1% among films, against a bar of 3.5% and 19% for predicting no change", "least_change_taken_as_resolved": "7%"}, "dielectric constant κ": {"bar": "missed, with an error in a change of 37% (45% among films), against a bar of 15% and 90% for predicting no change", "least_change_taken_as_resolved": "57%"}, "Tauc gap": {"bar": "missed, with an error in a change of 23%, against a bar of 9% and 39% for predicting no change", "least_change_taken_as_resolved": "26%"}, "mean bond length": {"bar": "missed, with an error in a change of 2.7% among films, against a bar of 2% and 22% for predicting no change", "least_change_taken_as_resolved": "4%"}, "mean coordination number": {"bar": "missed, with an error in a change of 13% (15% among films), against a bar of 10% and 69% for predicting no change", "least_change_taken_as_resolved": "17%"}}}, "atoms_in_the_cell": {"Hf": 19, "Nb": 2, "O": 68, "Ta": 10}, "density_g_per_cm3": 8.595, "youngs_modulus_gpa": 128.549, "mean_coordination": 6.29, "mean_bond_length_angstrom": 2.06, "formation_energy_ev_per_atom": -3.433, "bulk_modulus_gpa": 112.812, "shear_modulus_gpa": 49.062, "failures": [], "structure_from_the_learned_potential": {"cubic_cell_side_angstrom": 10.8, "positions_angstrom": {"Hf": [[7.303, 7.129, 0.114], [7.05, 9.503, 8.613], [8.479, 1.523, 9.807], [7.746, 9.208, 3.099], [3.783, 1.783, 0.336], [4.926, 9.605, 0.987], [9.937, 9.12, 0.576], [3.408, 10.73, 8.367], [10.423, 10.17, 8.187], [4.609, 4.16, 3.743], [9.762, 0.919, 2.438], [5.022, 10.045, 5.726], [6.16, 2.26, 7.548], [1.12, 2.376, 8.212], [10.476, 6.359, 2.521], [5.888, 1.195, 3.025], [8.931, 3.597, 6.985], [8.679, 0.295, 5.505], [1.968, 9.112, 2.375]], "Nb": [[10.727, 8.422, 5.348], [4.486, 5.032, 9.748]], "O": [[3.015, 0.241, 1.794], [5.345, 9.236, 7.649], [2.874, 8.485, 8.667], [4.166, 10.664, 10.188], [4.381, 0.671, 4.383], [9.184, 4.113, 4.994], [8.543, 10.311, 1.491], [0.55, 4.908, 3.697], [6.747, 0.772, 8.933], [5.021, 3.274, 5.702], [7.531, 5.222, 0.668], [10.233, 8.141, 7.41], [3.377, 5.207, 4.997], [4.386, 5.741, 2.529], [3.09, 9.736, 6.49], [7.793, 7.563, 8.757], [9.6, 3.089, 2.432], [2.963, 5.982, 10.313], [2.259, 3.022, 0.784], [1.613, 7.507, 6.087], [7.762, 3.058, 8.633], [9.929, 1.469, 8.305], [0.079, 3.078, 6.459], [9.373, 9.538, 4.227], [6.134, 7.703, 1.794], [0.914, 2.056, 2.676], [9.484, 6.975, 5.17], [4.74, 0.872, 7.11], [8.463, 10.132, 7.282], [8.956, 7.864, 2.014], [9.349, 7.236, 10.538], [4.614, 7.944, 5.377], [5.058, 3.911, 8.194], [0.549, 9.159, 9.807], [10.068, 1.447, 4.475], [7.681, 1.994, 6.247], [7.761, 2.504, 0.626], [0.717, 7.893, 3.637], [7.1, 7.588, 4.197], [3.119, 8.627, 0.611], [3.001, 1.852, 9.216], [4.047, 2.48, 2.718], [0.416, 3.371, 9.734], [9.575, 5.117, 8.121], [0.838, 7.673, 1.135], [3.926, 6.157, 7.631], [1.864, 10.393, 4.027], [10.787, 5.03, 1.07], [6.895, 10.151, 5.173], [0.277, 10.192, 1.86], [0.719, 6.569, 9.202], [6.429, 9.043, 10.534], [2.035, 2.573, 4.809], [8.609, 5.45, 2.995], [7.529, 5.086, 6.504], [7.87, 0.859, 3.444], [5.719, 6.301, 9.978], [3.792, 8.407, 3.007], [4.78, 3.608, 0.054], [2.358, 3.76, 7.41], [10.705, 10.173, 6.113], [5.865, 9.949, 2.808], [6.037, 5.514, 4.362], [6.474, 3.298, 3.009], [1.43, 0.344, 8.078], [10.157, 1.565, 0.45], [8.979, 10.177, 9.755], [5.535, 0.913, 1.12]], "Ta": [[0.442, 3.213, 0.818], [3.256, 7.841, 6.797], [7.884, 3.871, 1.875], [0.164, 3.211, 4.432], [3.825, 4.466, 6.648], [5.194, 7.182, 3.419], [9.702, 6.829, 8.668], [7.951, 5.798, 4.842], [1.93, 7.64, 10.185], [2.593, 1.217, 3.561]]}}, "structure_relaxed_by_dft": {"cubic_cell_side_angstrom": 10.775, "positions_angstrom": {"Hf": [[7.297, 7.111, 0.118], [7.027, 9.474, 8.587], [8.45, 1.514, 9.793], [7.718, 9.184, 3.091], [3.777, 1.775, 0.34], [4.922, 9.587, 0.979], [9.911, 9.104, 0.559], [3.403, 10.695, 8.345], [10.399, 10.152, 8.16], [4.583, 4.146, 3.738], [9.737, 0.916, 2.419], [5.006, 10.018, 5.693], [6.14, 2.253, 7.529], [1.121, 2.367, 8.197], [10.44, 6.356, 2.518], [5.881, 1.197, 3.024], [8.916, 3.576, 6.985], [8.66, 0.306, 5.487], [1.961, 9.099, 2.365]], "Nb": [[10.709, 8.407, 5.331], [4.478, 5.011, 9.739]], "O": [[2.993, 0.251, 1.783], [5.314, 9.197, 7.63], [2.876, 8.474, 8.654], [4.17, 10.644, 10.161], [4.37, 0.676, 4.369], [9.145, 4.086, 4.987], [8.516, 10.29, 1.481], [0.543, 4.905, 3.693], [6.731, 0.762, 8.907], [5.005, 3.26, 5.687], [7.529, 5.203, 0.653], [10.197, 8.13, 7.373], [3.368, 5.223, 4.998], [4.375, 5.716, 2.514], [3.086, 9.711, 6.468], [7.781, 7.544, 8.732], [9.585, 3.084, 2.423], [2.956, 5.969, 10.311], [2.262, 3.032, 0.778], [1.611, 7.502, 6.069], [7.733, 3.048, 8.626], [9.896, 1.475, 8.274], [0.087, 3.069, 6.445], [9.352, 9.508, 4.213], [6.133, 7.685, 1.798], [0.918, 2.057, 2.667], [9.47, 6.955, 5.136], [4.742, 0.853, 7.083], [8.44, 10.105, 7.255], [8.93, 7.844, 2.005], [9.342, 7.218, 10.511], [4.619, 7.917, 5.359], [5.039, 3.884, 8.186], [0.538, 9.135, 9.768], [10.053, 1.441, 4.451], [7.665, 1.99, 6.232], [7.743, 2.473, 0.652], [0.724, 7.878, 3.618], [7.08, 7.567, 4.202], [3.111, 8.633, 0.601], [2.99, 1.852, 9.195], [4.037, 2.469, 2.695], [0.392, 3.363, 9.71], [9.557, 5.089, 8.111], [0.836, 7.659, 1.124], [3.925, 6.14, 7.641], [1.862, 10.358, 4.026], [10.741, 5.032, 1.067], [6.881, 10.125, 5.148], [0.278, 10.174, 1.843], [0.732, 6.558, 9.145], [6.432, 9.024, 10.513], [2.054, 2.59, 4.797], [8.582, 5.436, 2.991], [7.502, 5.067, 6.514], [7.857, 0.847, 3.439], [5.703, 6.288, 9.966], [3.775, 8.385, 2.998], [4.793, 3.595, 0.077], [2.328, 3.785, 7.424], [10.699, 10.161, 6.089], [5.834, 9.924, 2.814], [6.021, 5.489, 4.354], [6.453, 3.288, 3.018], [1.424, 0.339, 8.049], [10.141, 1.557, 0.442], [8.948, 10.159, 9.726], [5.527, 0.902, 1.118]], "Ta": [[0.438, 3.215, 0.821], [3.264, 7.818, 6.792], [7.864, 3.865, 1.883], [0.163, 3.211, 4.429], [3.809, 4.456, 6.645], [5.181, 7.165, 3.417], [9.684, 6.811, 8.639], [7.923, 5.773, 4.844], [1.931, 7.612, 10.168], [2.586, 1.217, 3.547]]}}, "run_times": ["melt and quench on the learned potential PET-MAD-S 1.6 (with VASP's single points, to correct its pressure), 6 runs (99 atoms): 6,004 to 7,838 s each on 4 vCPUs (AMD EPYC).", "r²SCAN+rVV10 relaxation in VASP, 6 runs (99 atoms): 452 to 910 s each on 16 vCPUs (AMD EPYC, Intel Xeon).", "r²SCAN response to a field in VASP, 4 runs (99 atoms): 1,247 to 2,970 s each on 16 vCPUs (AMD EPYC, Intel Xeon).", "r²SCAN+rVV10 force constants in VASP, 4 runs (99 atoms): 488 to 1,282 s each on 16 vCPUs (AMD EPYC, Intel Xeon).", "r²SCAN+rVV10 elastic constants in VASP, 6 runs (99 atoms): 674 to 1,789 s each on 16 vCPUs (AMD EPYC, Intel Xeon).", "HSE06 levels in VASP, 4 runs (99 atoms): 190 to 374 s each on 16 vCPUs (Intel Xeon).", "r²SCAN optical spectrum in VASP, 4 runs (99 atoms): 549 to 845 s each on 16 vCPUs (AMD EPYC, Intel Xeon)."]}